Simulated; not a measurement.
{"formula": "NiMnV2O7", "space_group": "C2", "property": "band gap and magnetic moments under pressure", "method": {"name": "r²SCAN+U (U = 2.4 eV on Ni, 1.7 eV on Mn and 1 eV on V), from cells of slightly less and more volume with the shape and atoms relaxed, at 0 K", "program": "dft", "known_error": "In our tests of r²SCAN on nine mostly stiff crystals without moments, the gap's dE/d ln V was on average 1.0 eV from the measured one and its dE/dP 7 meV per GPa, though a soft crystal's error per GPa can be many times that, and those tests say nothing of a magnet's slopes."}, "notes": ["The remaining notes are on the crystal's structure and ground state.", "In our tests on oxides, the gap in r²SCAN with a U missed measured ones by 0.5 eV on average, and was about as often too wide as too narrow.", "r²SCAN+U can choose the wrong magnetic order, or give one to a crystal that really has none."], "structure": {"cell": {"a": 6.437, "b": 8.61, "c": 4.966, "beta": 102.45}, "sites": [["Ni", "2a", 0, 0, 0], ["Mn", "2a", 0, 0.371, 0], ["V", "4c", 0.2407, 0.6738, 0.399], ["O", "2b", 0, 0.6416, 0.5], ["O", "4c", 0.0843, 0.1835, 0.2786], ["O", "4c", 0.2084, 0.8427, 0.2259], ["O", "4c", 0.2543, 0.0146, 0.8092]], "relaxed_in": "r²SCAN+U (U = 2.4 eV on Ni, 1.7 eV on Mn and 1 eV on V)", "starting_structure": "a calculated one from the Open Quantum Materials Database"}, "values": {"gap_slope_with_pressure_meV_per_GPa": -48.0, "gap_slope_with_log_volume_eV": 5.39, "least_direct_gap_slope_with_log_volume_eV": 5.49, "log_moment_slope_with_log_volume": 0.05, "hydrostatic_bulk_modulus_GPa": 112}, "ground_state": {"method": "r²SCAN+U", "program": "dft", "energy_above_hull_meV_per_atom": 24, "band_gap_eV": 1.58, "magnetic_order": "antiferromagnetic"}, "notes_on_the_results": {"notes": ["With 2% less and more volume (steps of 0.02 in ln V), and the shape and atoms relaxed, in the same magnetic order, the pressure changes by +2.41 and −2.09 GPa, which is a bulk modulus of 112 GPa. Each 1% of volume changes a by 0.58%, b by 0.35% and c by 0.16%, and the angles too.", "The r²SCAN+U gap changes by −105 meV when squeezed and by +111 meV when stretched, so dE/d ln V is 5.39 eV and dE/dP is −48.0 meV per GPa.", "The least direct gap changes by −107 meV when squeezed and by +113 meV when stretched, so its dE/d ln V is 5.49 eV and its dE/dP is −48.8 meV per GPa.", "The integral of the spin density's size, which is 0.63 μB per atom, changes by −0.09% when squeezed and by +0.09% when stretched, so d ln m/d ln V is 0.05."]}, "run_times": {"this_property": ["r²SCAN+U relaxation in a fixed cell, 9 runs (22 atoms, 135 k-points, spin-polarised): from 42 s (2 steps) to 83 s (5 steps) on 16 vCPUs (AMD EPYC), summing to 9.1 min.", "r²SCAN+U single point with band energies, 3 runs (22 atoms, 135 k-points, bands at 56 k-points, spin-polarised): 33 to 42 s each on 16 vCPUs (AMD EPYC), summing to 1.9 min.", "Together these used 2.9 vCPU-hours."]}}